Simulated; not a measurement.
{"material": "amorphous SiO₂/largely crystalline HfO₂ with an oxide layer of 50% V and 50% Zr", "family": "dipole layers between amorphous silica and largely crystalline hafnia", "design": {"dopant": "V", "codopant": "Zr", "share": 50}, "added_cations_1e14_per_cm2": {"V": 3.63, "Zr": 3.63}, "method": "Learned potentials made this structure. NEP89 quenched the two films, and PET-MAD relaxed them, and then, with every mass set to 25 u, melted the middle of the stack at 5000 K, held it at 3200 K for 4.5 ps, cooled it to 1400 K in 9 ps and then to 100 K, and relaxed it. r²SCAN at 500 eV (PAW, Γ point, dipole correction) then relaxed it for up to 12 steps, towards 0.12 eV/Å. Atoms tagged 0 stayed where the potentials put them, and those tagged 2 moved as one body. The undoped stacks' and crystalline oxides' values were calculated beforehand in the DFT code, with the same PAW files. A threshold shift is the vacuum step of a blank, which is the same stack with a layer of HfO₂, less this stack's.", "check_against_measurements": "This method missed its check: for six elements, differences between mean shifts were 0.32 V off, where 0.25 was allowed and predicting no change gives 0.44. That supports a large change's direction, and not its size. The other quantities are unchecked. No measured shift was compared for V. No measured shift was compared for Zr.", "limits": "There is no silicon channel, gate metal or fixed charge, and the layer was put at the interface by hand. The potentials have no explicit long-range electrostatics. PET-MAD's energies favour large dipoles more than r²SCAN's do, so it probably exaggerates differences between layers. The slab's free faces can set its gap. The melt's height is fixed by an assumed volume for each oxide, which the added thickness mostly repeats.", "note": "This is one small glass. Its step scatters from glass to glass by 0.6 to 1.2 V, depending on the layer, so only the mean of many is a prediction. A state's shares are as the DFT code divides it among the atoms, and another division would give other shares.", "zero_of_the_shifts": "The blank only adds HfO₂ to HfO₂, which should shift nothing, yet its vacuum step lies 0.26 ± 0.05 V from that of the stack with no layer, for an unknown cause. So the zero of these shifts is unsure by about that much, and those from the blank were mostly more negative than the measured ones. This layer's mean shift is negative from the blank and positive from the stack with no layer, so the calculation doesn't show which way it moves a threshold.", "threshold_shift_of_all_cells_V": {"mean": -0.211, "standard_error": 0.069, "cells": 127, "mean_from_the_stack_with_no_layer": 0.052}, "r2SCAN": {"vacuum_step_hafnia_less_silica_eV": -1.49, "slab_gap_eV": 2.919, "highest_filled_state_shares": {"O": 0.95, "Si": 0.0, "Hf": 0.05, "V": 0.0, "Zr": 0.0}, "lowest_empty_state_shares": {"O": 0.27, "Si": 0.0, "Hf": 0.04, "V": 0.68, "Zr": 0.01}, "threshold_shift_V": -0.098, "largest_force_left_eV_per_angstrom": 0.109, "dopants": {"V": {"effective_coordination_number": 3.92, "oxygen_bond_angstrom": 1.719, "share_of_its_oxygens_on_Si": 0.0, "share_of_its_oxygens_on_Hf": 0.6}, "Zr": {"effective_coordination_number": 5.4, "oxygen_bond_angstrom": 2.092, "share_of_its_oxygens_on_Si": 0.21, "share_of_its_oxygens_on_Hf": 0.58}}, "Si_O_Si_bridges": 46, "oxygens_on_one_Si": 4, "O_O_bonds": 0}, "structure_from_the_learned_potentials": {"cell_angstrom": [10.5, 10.5, 30.0], "elements": "O Si O O Si O O O O O O O Si Si O O Si Si O O Si O O O O O O Si Si O Si Si O Si Si Si O Si O O O Si Si O O O O O Si Si O O Si Si O O O O O O Si O O O O Si O O O O Si O O O O Hf O O Hf O O O O O O O Hf O O O O O O Hf O O O O Hf O O O Hf Hf O O Hf Hf O O O O O O O O Hf O Hf O Hf Hf O Hf O Hf O Hf O Hf Hf O Hf O O Hf O Hf Hf O O Hf O Hf O V Zr V O O Zr O O V O O O O Zr O O V O O O O O Zr O O", "tags": "11101010001001110000010010011111101100010101111100010010000101001011001012222211221111222121212211221211112221111112122212222121211121212221121111111111111111111111111111", "positions_angstrom": [[2.074, 5.188, 10.093], [1.489, 7.487, 12.023], [10.478, 1.487, 10.866], [10.174, 3.996, 5.432], [6.337, 1.76, 11.89], [6.128, 1.006, 5.91], [5.756, 1.812, 10.38], [4.032, 7.667, 8.533], [0.287, 7.834, 7.748], [8.171, 8.088, 8.098], [5.886, 8.181, 12.303], [9.475, 1.37, 5.823], [5.433, 10.312, 6.804], [3.146, 4.043, 9.733], [9.801, 8.464, 10.068], [8.813, 10.106, 11.777], [9.619, 8.668, 8.498], [2.504, 10.096, 7.066], [2.319, 4.42, 5.81], [2.261, 8.677, 6.264], [0.765, 8.012, 6.204], [6.836, 7.009, 10.12], [1.303, 0.606, 6.693], [10.314, 9.224, 5.593], [8.38, 7.491, 12.146], [5.412, 8.695, 6.487], [7.575, 3.194, 5.734], [0.782, 4.856, 11.005], [4.968, 9.483, 12.072], [4.327, 4.306, 10.875], [6.863, 7.049, 11.726], [8.929, 1.05, 11.048], [10.127, 4.24, 10.056], [4.936, 7.294, 7.229], [5.021, 4.545, 12.332], [1.411, 2.179, 11.284], [6.409, 2.52, 8.036], [6.594, 1.3, 9.098], [6.242, 6.45, 7.676], [2.404, 2.591, 10.013], [8.523, 5.543, 8.656], [9.448, 8.63, 11.646], [10.264, 0.127, 6.477], [8.109, 1.027, 9.63], [2.21, 1.29, 12.339], [7.251, 2.404, 15.606], [6.254, 5.607, 12.209], [3.777, 9.467, 13.134], [9.132, 2.937, 6.14], [0.816, 5.0, 6.064], [6.099, 10.469, 8.287], [2.331, 7.976, 10.692], [6.217, 2.586, 6.411], [9.75, 4.507, 8.53], [2.37, 6.992, 13.27], [9.269, 3.171, 7.745], [0.504, 5.069, 7.662], [4.152, 6.164, 6.353], [0.719, 6.55, 5.5], [4.433, 9.469, 10.528], [3.755, 4.588, 6.583], [4.197, 4.712, 13.738], [2.544, 9.824, 8.658], [3.454, 4.271, 8.147], [0.447, 6.255, 11.676], [7.463, 6.754, 8.669], [5.712, 3.032, 12.739], [7.944, 1.985, 11.973], [3.888, 0.28, 6.663], [4.923, 3.544, 6.085], [3.313, 8.705, 9.609], [9.679, 10.195, 7.94], [8.028, 9.045, 18.435], [2.713, 2.463, 22.548], [10.487, 2.455, 22.743], [4.117, 7.705, 23.038], [2.745, 0.706, 24.499], [7.997, 0.707, 24.499], [1.008, 4.34, 18.103], [1.84, 0.738, 17.774], [10.481, 5.952, 22.747], [7.991, 4.206, 24.514], [1.432, 4.794, 20.152], [3.915, 4.221, 20.826], [4.132, 0.854, 20.744], [10.002, 8.26, 16.482], [9.364, 4.202, 23.038], [2.741, 4.204, 24.508], [0.306, 0.7, 24.558], [10.452, 9.426, 19.678], [2.704, 5.949, 22.551], [10.161, 5.729, 18.432], [7.954, 5.95, 22.553], [10.095, 5.953, 20.346], [7.964, 2.466, 22.552], [10.487, 9.45, 22.739], [6.884, 0.428, 20.248], [6.389, 3.405, 19.688], [1.454, 2.454, 24.13], [7.994, 7.703, 24.504], [3.688, 7.885, 20.962], [5.552, 7.71, 24.568], [1.268, 9.437, 16.678], [0.1, 0.873, 19.006], [8.74, 1.914, 18.482], [5.16, 1.17, 18.206], [4.117, 4.206, 23.038], [6.706, 2.458, 24.135], [5.233, 9.454, 22.746], [4.659, 6.712, 15.972], [9.009, 7.589, 20.92], [9.171, 4.168, 20.861], [9.273, 0.832, 20.866], [3.922, 6.059, 18.713], [2.319, 8.672, 18.585], [0.302, 7.703, 24.563], [8.894, 1.662, 16.332], [5.557, 0.706, 24.56], [9.369, 7.701, 23.035], [5.55, 4.206, 24.567], [8.522, 9.441, 20.332], [4.123, 0.708, 23.034], [2.742, 7.703, 24.505], [6.701, 5.955, 24.138], [5.238, 2.458, 22.745], [8.014, 2.542, 20.293], [5.23, 5.958, 22.752], [1.926, 9.104, 20.521], [2.711, 9.453, 22.55], [4.914, 4.223, 18.663], [2.964, 6.086, 20.487], [0.698, 2.718, 19.386], [1.453, 9.45, 24.13], [0.372, 8.614, 12.419], [7.963, 9.453, 22.551], [2.431, 2.532, 20.441], [0.299, 4.202, 24.564], [9.374, 0.702, 23.033], [6.704, 9.455, 24.132], [1.624, 0.663, 20.519], [8.009, 10.28, 15.876], [1.45, 5.95, 24.134], [6.36, 5.494, 17.733], [5.599, 3.148, 14.998], [5.844, 0.33, 12.434], [0.744, 3.24, 15.203], [2.848, 0.462, 14.01], [6.332, 6.209, 16.218], [1.083, 3.613, 11.997], [1.18, 7.242, 20.697], [3.881, 8.108, 17.471], [2.27, 7.58, 16.19], [10.076, 0.137, 17.165], [8.473, 8.911, 16.758], [1.002, 4.707, 14.402], [4.761, 3.438, 16.759], [2.168, 4.806, 16.611], [2.148, 2.257, 15.365], [2.69, 5.977, 14.974], [10.358, 3.259, 16.797], [6.628, 5.043, 15.072], [5.3, 0.217, 19.579], [4.443, 1.471, 14.984], [1.347, 10.107, 14.876], [10.027, 2.2, 14.618], [3.584, 9.89, 16.519], [7.348, 7.629, 16.155], [3.532, 1.525, 16.959], [3.188, 2.982, 18.622], [5.064, 9.152, 18.96]]}, "structure_after_r2SCAN": {"cell_angstrom": [10.5, 10.5, 30.0], "elements": "O Si O O Si O O O O O O O Si Si O O Si Si O O Si O O O O O O Si Si O Si Si O Si Si Si O Si O O O Si Si O O O O O Si Si O O Si Si O O O O O O Si O O O O Si O O O O Si O O O O Hf O O Hf O O O O O O O Hf O O O O O O Hf O O O O Hf O O O Hf Hf O O Hf Hf O O O O O O O O Hf O Hf O Hf Hf O Hf O Hf O Hf O Hf Hf O Hf O O Hf O Hf Hf O O Hf O Hf O V Zr V O O Zr O O V O O O O Zr O O V O O O O O Zr O O", "tags": "11101010001001110000010010011111101100010101111100010010000101001011001012222211221111222121212211221211112221111112122212222121211121212221121111111111111111111111111111", "positions_angstrom": [[2.06, 5.182, 10.097], [1.444, 7.497, 11.936], [10.465, 1.49, 10.879], [10.174, 3.996, 5.432], [6.31, 1.776, 11.885], [6.128, 1.006, 5.91], [5.742, 1.806, 10.37], [4.032, 7.667, 8.533], [0.287, 7.834, 7.748], [8.171, 8.088, 8.098], [5.879, 8.201, 12.312], [9.475, 1.37, 5.823], [5.433, 10.312, 6.804], [3.125, 4.043, 9.71], [9.784, 8.482, 10.071], [8.791, 10.125, 11.788], [9.619, 8.668, 8.498], [2.504, 10.096, 7.066], [2.319, 4.42, 5.81], [2.261, 8.677, 6.264], [0.765, 8.012, 6.204], [6.838, 7.063, 10.109], [1.303, 0.606, 6.693], [10.314, 9.224, 5.593], [8.368, 7.512, 12.155], [5.412, 8.695, 6.487], [7.575, 3.194, 5.734], [0.769, 4.84, 11.004], [4.946, 9.492, 12.086], [4.337, 4.332, 10.797], [6.859, 7.082, 11.713], [8.912, 1.065, 11.055], [10.122, 4.214, 10.054], [4.936, 7.294, 7.229], [5.017, 4.588, 12.241], [1.415, 2.165, 11.26], [6.409, 2.52, 8.036], [6.594, 1.3, 9.098], [6.242, 6.45, 7.676], [2.381, 2.596, 9.98], [8.523, 5.543, 8.656], [9.424, 8.652, 11.644], [10.264, 0.127, 6.477], [8.107, 1.034, 9.63], [2.262, 1.269, 12.266], [7.099, 2.612, 15.485], [6.262, 5.626, 12.146], [3.76, 9.471, 13.158], [9.132, 2.937, 6.14], [0.816, 5.0, 6.064], [6.099, 10.469, 8.287], [2.273, 7.977, 10.612], [6.217, 2.586, 6.411], [9.75, 4.507, 8.53], [2.398, 7.046, 13.139], [9.269, 3.171, 7.745], [0.504, 5.069, 7.662], [4.152, 6.164, 6.353], [0.719, 6.55, 5.5], [4.406, 9.456, 10.546], [3.755, 4.588, 6.583], [4.175, 4.795, 13.632], [2.544, 9.824, 8.658], [3.454, 4.271, 8.147], [0.412, 6.252, 11.637], [7.463, 6.754, 8.669], [5.686, 3.084, 12.679], [7.915, 1.998, 11.969], [3.888, 0.28, 6.663], [4.923, 3.544, 6.085], [3.307, 8.706, 9.593], [9.679, 10.195, 7.94], [7.839, 9.392, 18.178], [2.456, 2.75, 22.318], [10.23, 2.741, 22.513], [3.86, 7.991, 22.808], [2.488, 0.993, 24.269], [7.74, 0.993, 24.269], [0.739, 4.589, 17.894], [1.614, 0.989, 17.572], [10.224, 6.238, 22.517], [7.734, 4.492, 24.284], [1.191, 5.077, 19.915], [3.688, 4.526, 20.598], [3.897, 1.098, 20.521], [9.857, 8.446, 16.267], [9.107, 4.488, 22.808], [2.484, 4.49, 24.278], [0.05, 0.986, 24.328], [10.239, 9.69, 19.461], [2.448, 6.236, 22.321], [9.897, 5.978, 18.207], [7.698, 6.236, 22.323], [9.857, 6.235, 20.118], [7.707, 2.752, 22.322], [10.231, 9.736, 22.509], [6.665, 0.69, 20.047], [6.166, 3.622, 19.498], [1.198, 2.741, 23.9], [7.737, 7.989, 24.274], [3.456, 8.168, 20.741], [5.296, 7.996, 24.338], [1.081, 9.628, 16.504], [-0.123, 1.131, 18.778], [8.56, 2.168, 18.241], [4.975, 1.405, 18.002], [3.86, 4.492, 22.808], [6.449, 2.744, 23.905], [4.977, 9.741, 22.516], [4.551, 6.945, 15.832], [8.768, 7.862, 20.684], [8.941, 4.445, 20.628], [9.051, 1.102, 20.636], [3.707, 6.358, 18.499], [2.146, 8.941, 18.382], [0.046, 7.989, 24.333], [8.763, 1.864, 16.058], [5.3, 0.992, 24.33], [9.112, 7.987, 22.805], [5.293, 4.492, 24.337], [8.301, 9.703, 20.086], [3.866, 0.994, 22.804], [2.485, 7.989, 24.275], [6.444, 6.241, 23.908], [4.981, 2.745, 22.515], [7.824, 2.802, 20.051], [4.974, 6.244, 22.522], [1.7, 9.39, 20.3], [2.455, 9.74, 22.32], [4.709, 4.503, 18.515], [2.721, 6.382, 20.258], [0.47, 2.984, 19.17], [1.197, 9.736, 23.9], [0.354, 8.618, 12.396], [7.707, 9.739, 22.321], [2.184, 2.798, 20.229], [0.043, 4.488, 24.334], [9.117, 0.988, 22.803], [6.447, 9.741, 23.902], [1.382, 0.941, 20.315], [7.937, 10.483, 15.496], [1.193, 6.236, 23.904], [6.193, 5.784, 17.653], [5.444, 3.374, 14.903], [5.794, 0.36, 12.446], [0.619, 3.458, 14.988], [2.842, 0.49, 13.991], [6.232, 6.442, 16.107], [1.099, 3.598, 11.995], [0.944, 7.525, 20.457], [3.732, 8.35, 17.286], [2.142, 7.773, 16.031], [9.854, 0.301, 16.965], [8.362, 9.195, 16.515], [0.902, 4.946, 14.24], [4.573, 3.723, 16.625], [1.995, 4.975, 16.459], [2.001, 2.458, 15.181], [2.634, 6.147, 14.885], [10.189, 3.456, 16.559], [6.552, 5.247, 15.004], [5.092, 0.468, 19.38], [4.329, 1.688, 14.912], [1.179, 10.292, 14.711], [9.887, 2.435, 14.378], [3.372, 10.146, 16.288], [7.223, 7.864, 16.018], [3.322, 1.8, 16.81], [2.998, 3.214, 18.454], [4.881, 9.393, 18.763]]}, "run_times": ["melt and quench of 2 cells with the learned potential PET-MAD, 64 runs (170 atoms): 2,926 to 6,431 s each on 4 vCPUs (AMD EPYC, Intel Xeon).", "r²SCAN relaxation, 128 runs (170 atoms): 110 to 1,240 s each on 16 vCPUs (AMD EPYC, Intel Xeon).", "HSE06 single point, 3 runs (170 atoms): 637 to 2,384 s each on 16 vCPUs (AMD EPYC, Intel Xeon)."]}